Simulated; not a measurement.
{"formula": "Y5GeSe4", "space_group": "I4/m", "property": "optical response and colour of a metal", "method": {"name": "r²SCAN", "program": "dft", "known_error": "In our tests on 21 metals, its reflectance near 633 nm missed the measured one by 4 percentage points in the median, but by 19 to 28 in copper, TiN and AuAl₂, and in an earlier test by 38 in VN."}, "notes": ["The spectrum is that of independent particles, without local fields or spin–orbit coupling. The free electrons' damping isn't calculated, but taken as 0.1 eV. The transitions between bands are smeared by 0.1 eV, and their lifetimes, which would smooth peaks and dips, are left out.", "A reflectance is a flat surface's at normal incidence, and the colour is that of its mirror reflection in daylight. They and ε are means over polarisations. The film is free-standing and has that mean ε, and the sunlight is AM1.5G. The sphere is far smaller than the wavelength, and a value for a range is a mean over photon energy. The dip is the lowest clear local minimum from 390 to 750 nm, and its place is only rough.", "The lowest plasmon is taken as the first energy at which ε₁ rises through zero with an ε₂ under 2, or under 5 if that zero is sharp. The strongest peak of energy loss can lie far higher."], "values": {"unscreened_plasma_energy_of_free_electrons_eV": 4.8, "least_unscreened_plasma_energy_over_polarisations_eV": 4.64, "polarisation_of_plasmon_and_onset": "none, as they are those of the mean ε", "lowest_plasmon_eV": 1.7, "interband_onset_eV": null, "width_of_clear_window_above_plasmon_eV": 0.0, "reflectance_percent": {"450 nm": 27, "550 nm": 24, "633 nm": 17, "650 nm": 15}, "permittivity_at_633_nm": {"ε1": 3.6, "ε2": 3.1}, "dip_in_reflectance": {"wavelength_nm": 690, "reflectance_percent": 10}, "interband_ε2": {"0.5 eV": 15, "0.75 eV": 4.8, "1 eV": 2.3, "1.25 eV": 1.4, "1.5 eV": 1.2, "2 eV": 3.2, "3 eV": 5.8, "5 eV": 6.7}, "colour_CIELAB": {"L*": 56, "a*": -7, "b*": -5, "C*": 9}, "sunlight_absorbed_by_an_opaque_piece_percent": 50, "daylight_through_a_10_nm_film_percent": 60, "width_of_hyperbolic_range_eV": 0.0, "absorption_of_a_small_sphere_in_water_um2_per_um3": {"400 to 700 nm": 16, "700 to 1350 nm": 25}, "mean_interband_ε2_from_800_to_2500_nm": 3.7}, "structure": {"cell": {"a": 9.171, "c": 5.784}, "sites": [["Y", "2a", 0, 0, 0], ["Y", "8h", 0.2096, 0.4022, 0], ["Ge", "2b", 0, 0, 0.5], ["Se", "8h", 0.0975, 0.6973, 0]], "relaxed_in": "r²SCAN", "starting_structure": "a calculated one from the Alexandria database"}, "ground_state": {"method": "r²SCAN", "program": "dft", "energy_above_hull_meV_per_atom": 0, "magnetic_order": "none"}, "notes_on_the_results": {"notes": ["The free electrons' plasma energy is 4.80 eV (4.6 across c and 5.1 along c). With the transitions between bands, the lowest plasmon lies at 1.70 eV, where the mean ε₁ rises through zero and ε₂, with the free electrons' part, is 1.7.", "Up to 8 eV, the mean ε₂ of the transitions between bands has local peaks of 5.8 at 2.6 eV and 7.8 at 5.4 eV. It is already over 1 at 0.3 eV, the lowest energy that is looked at, so no onset is given. It is over 1 at the plasmon, so no clear window, in which it would stay under 1, opens there.", "Between 0.5 and 5 eV, a small sphere of it in water absorbs with its most prominent peak at 1.51 eV, where its cross-section for each volume is 87 μm² per μm³ and ε is −3.5 + 1.7i for the polarisation that absorbs most. The sphere's plasmon needs ε₁ near −3.5 and a small ε₂.", "From 7.27 eV to 7.36 eV, ε₁ is negative for one polarisation and positive for another. But to count as hyperbolic it has to be larger in size than ε₂ in both, and no such range is 0.05 eV wide. Within that stretch it comes nearest at 7.34 eV, where ε is 0.13 + 7.5i across c and −0.12 + 6.9i along c."]}, "run_times": {"this_property": ["r²SCAN single point with independent-particle optics (10 atoms, 256 k-points, 128-point k-mesh for the optics, 162 bands, k·p interpolation between the k-points): 1.9 min on 4 vCPUs (AMD EPYC)."]}}